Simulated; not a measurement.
{"formula": "PdAu6Al2", "space_group": "C2/m", "property": "plasma frequency and Fermi velocity", "method": {"name": "r²SCAN", "program": "The DFT code and BoltzTraP2 26.3.1", "known_error": "In our tests on 28 metals, its plasma frequencies missed the measured ones by 13% in the median and were mostly too high, most of all in the magnets Fe and FeSn, at 1.7 and 2.6 times the measured."}, "notes": ["BoltzTraP2 interpolated the bands from 2783 irreducible k-points. The sums over the Fermi surface are at 300 K, without spin–orbit coupling. The plasma frequency is Drude's, unscreened. All electrons are taken to have one mean free path λ, which isn't calculated. Correlations that make electrons heavier are left out."], "caution": "The crystal's structure or ground state is in some doubt; see the notes after the results.", "structure": {"cell": {"a": 12.209, "b": 3.874, "c": 9.211, "beta": 136}, "sites": [["Pd", "2a", 0, 0, 0], ["Au", "4i", 0.0516, 0, 0.3571], ["Au", "4i", 0.3367, 0, 0.3311], ["Au", "4i", 0.3373, 0, 0.0085], ["Al", "4i", 0.3432, 0, 0.7158]], "relaxed_in": "r²SCAN", "starting_structure": "a calculated one from the Alexandria database"}, "values": {"plasma_frequency_eV": 6.08, "rms_fermi_velocity_1e5_m_per_s": 8.84, "resistivity_times_mean_free_path_1e-16_ohm_m2": 12.5, "lowest_plasma_frequency_eV": 5.48, "highest_plasma_frequency_eV": 6.4, "resistivity_times_mean_free_path_along_best_axis_1e-16_ohm_m2": 11.5, "resistivity_times_mean_free_path_along_worst_axis_1e-16_ohm_m2": 14.7}, "ground_state": {"method": "r²SCAN", "program": "dft", "energy_above_hull_meV_per_atom": 26, "magnetic_order": "none"}, "notes_on_the_results": {"notes": ["The plasma frequency is 6.40 eV at 16° from the normal to the ab plane, 6.31 along b and 5.48 at 16° from a, with a root mean square of 6.08. On their own k-mesh, these sums have 0.30 states per eV and atom at the Fermi level.", "The resistivity times λ is 11.5 × 10⁻¹⁶ Ω m² along b, 11.6 at 14° from the normal to the ab plane and 14.7 at 14° from a, with a harmonic mean of 12.5.", "The remaining notes are on the crystal's structure and ground state.", "The crystal's relaxation moved far from the starting structure."]}, "run_times": {"this_property": ["r²SCAN single point with band energies, 9 runs (9 atoms, 300 k-points): from 11 s (bands at 148 k-points) to 25 s (bands at 928 k-points) on 16 vCPUs (AMD EPYC), summing to 3.0 min.", "BoltzTraP2, band interpolation and Boltzmann transport, 4 runs (9 atoms, 5 bands): from 12 s (357 irreducible k-points) to 43 s (2,783 irreducible k-points) on 4 vCPUs, summing to 88 s.", "Together these used 53 vCPU-minutes."]}}